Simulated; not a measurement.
{"material": "CuZn(110) on RuB₂(110) (ruthenium diboride structure)", "family": "metal films on borides", "design": {"metal": "CuZn(110)", "substrate": "RuB2(110)"}, "interface": "CuZn(110) on RuB₂(110) (ruthenium diboride structure)", "metal_structure": "caesium chloride", "model": "A clean film on a clean face, at 0 K. It is strained to a common cell with at least six of its atoms to a layer, and never to a smaller one or a multiple of that, even where the two lattices match, so it usually meets the face at many different sites. The work of adhesion is the work to part them, or twice the metal's surface energy if that is less. The contact angle follows from it by the Young–Dupré equation.", "method": "r²SCAN+rVV10 with PAW at 450 eV, in the DFT code. The learned potential PET-MAD searched for the face's reconstruction and the film's placing, and DFT relaxed the lowest that it found, with the ceramic's lower half held and the film's outer layers rigid. There is no dipole correction. Each material's crystal and surface energy, and an insulator's band edges, were calculated once beforehand, and aren't among this design's timed runs.", "check_against_measurements": {"summary": "The work of adhesion was compared with published wetting, mostly read at second hand (Samsonov 1973, Passerone 2006 and 2007, and others). Nearly all is of liquid drops, whose works were divided by 0.78, the median ratio of the liquids' measured tensions to the calculated surface energies. On 18 pairs, changes were 1.21 J/m² off, against 1.36 for predicting none. All 18 were calculated to wet fully, though 13 were measured at over 90°, perhaps on oxidised faces. Each value is then twice the metal's surface energy, whatever the substrate. With one disputed pair, Cu on TiB₂, the method is no better than predicting no change. The height is unchecked. Those pairs are all on TiB₂, ZrB₂ and HfB₂, so the other borides are unchecked, as are films of Sb, Bi and compounds.", "properties": {"work of adhesion": {"bar": "missed, with an error in a change of 1.21 J/m² where at most 0.45 was allowed, and 55% of signs right where 80% were needed", "least_change_taken_as_resolved": "1.3 J/m²"}}}, "known_limit": "The work to part is the strained film's, while the metal's surface energy is the unstrained one. The contact angle, the cap on the work of adhesion and any interface energy therefore mix the two, and may be biased where the strain changes the film's area by over 5%, as it does in this cell. The size of that bias wasn't calculated.", "warnings": ["The film is perfectly ordered, and none of its elements is let gather at a face. Its contact angle is only formal."], "work_of_adhesion_J_per_m2": 3.08, "work_to_part_J_per_m2": 3.08, "work_to_part_before_sides_relax_J_per_m2": 3.43, "work_to_part_by_PET_MAD_J_per_m2": 2.58, "given_back_as_sides_relax_J_per_m2": {"film": 0.17, "ceramic": 0.18}, "contact_angle_degrees": 25, "metal_surface_energy_J_per_m2": 1.61, "ceramic_surface_energy_mean_of_both_faces_J_per_m2": 2.53, "first_layer_above_highest_ceramic_atom_angstrom": 1.71, "first_layer_to_nearest_ceramic_atom": {"Cu–B": {"least_angstrom": 2.1, "mean_angstrom": 2.18, "film_atoms": 6, "film_atoms_near_the_least": 6, "near_means_within_angstrom": 0.35}, "Cu–Ru": {"least_angstrom": 2.64, "mean_angstrom": 2.75, "film_atoms": 6, "film_atoms_near_the_least": 6, "near_means_within_angstrom": 0.35}, "Zn–B": {"least_angstrom": 2.22, "mean_angstrom": 2.34, "film_atoms": 6, "film_atoms_near_the_least": 5, "near_means_within_angstrom": 0.35}, "Zn–Ru": {"least_angstrom": 2.59, "mean_angstrom": 2.73, "film_atoms": 6, "film_atoms_near_the_least": 6, "near_means_within_angstrom": 0.35}}, "in_the_top_angstrom_of_a_cell_of_the_bare_face": "4 B and 2 Ru", "area_angstrom2": 65.9, "film_principal_strains": [-0.0183, -0.0629], "angle_as_laid_between_film_shortest_in_plane_bond_and_face_shortest_repeat_degrees": 34.0, "k_mesh": [4, 3, 1], "crystals": ["RuB₂ is indexed in Pmmn, with a = 2.862 Å, b = 4.634 Å, c = 4.035 Å, as DFT relaxed it. It started from the Crystallography Open Database's entry 1510818, which PET-MAD relaxed first.", "CuZn is indexed in Pm-3m, with a = 2.906 Å, as DFT relaxed it. It started from the Crystallography Open Database's entry 9008814, which PET-MAD relaxed first."], "structure_relaxed_by_PET_MAD": {"cell_angstrom": [[-5.447, 4.035, 0.0], [-5.447, -8.07, 0.0], [0.0, 0.0, 27.297]], "elements": ["B", "B", "B", "B", "B", "B", "Ru", "Ru", "Ru", "Ru", "Ru", "Ru", "B", "B", "B", "B", "B", "B", "B", "B", "B", "B", "B", "B", "Ru", "Ru", "Ru", "Ru", "Ru", "Ru", "B", "B", "B", "B", "B", "B", "B", "B", "B", "B", "B", "B", "Ru", "Ru", "Ru", "Ru", "Ru", "Ru", "B", "B", "B", "B", "B", "B", "B", "B", "B", "B", "B", "B", "Ru", "Ru", "Ru", "Ru", "Ru", "Ru", "B", "B", "B", "B", "B", "B", "Zn", "Zn", "Zn", "Zn", "Zn", "Zn", "Cu", "Cu", "Cu", "Cu", "Cu", "Cu", "Zn", "Zn", "Zn", "Zn", "Zn", "Zn", "Cu", "Cu", "Cu", "Cu", "Cu", "Cu", "Zn", "Zn", "Zn", "Zn", "Zn", "Zn", "Cu", "Cu", "Cu", "Cu", "Cu", "Cu", "Zn", "Zn", "Zn", "Zn", "Zn", "Zn", "Cu", "Cu", "Cu", "Cu", "Cu", "Cu"], "positions_angstrom": [[-7.119, -2.593, 5.5], [-7.119, -6.628, 5.5], [-7.119, 1.442, 5.5], [-4.396, -5.475, 5.5], [-4.396, 2.594, 5.5], [-4.396, -1.441, 5.5], [-7.941, -0.614, 5.904], [-7.941, -4.648, 5.904], [-2.494, -0.614, 5.904], [-5.218, -7.455, 5.906], [-5.218, 0.614, 5.906], [-5.218, -3.42, 5.906], [-5.989, -1.441, 6.182], [-5.989, -5.476, 6.182], [-5.989, 2.594, 6.182], [-8.714, -2.593, 6.18], [-3.267, 1.442, 6.18], [-3.267, -2.593, 6.18], [-5.612, -2.57, 7.791], [-5.612, -6.604, 7.791], [-5.612, 1.465, 7.791], [-8.335, -1.465, 7.791], [-8.335, -5.5, 7.791], [-2.888, -1.465, 7.791], [-6.379, -0.609, 8.297], [-6.379, -4.644, 8.297], [-0.932, -0.609, 8.297], [-9.101, -3.425, 8.296], [-3.655, 0.609, 8.296], [-3.655, -3.425, 8.296], [-4.43, -5.498, 8.753], [-4.43, 2.572, 8.753], [-4.43, -1.463, 8.753], [-7.154, -2.572, 8.753], [-7.154, -6.607, 8.753], [-7.154, 1.463, 8.753], [-9.554, -2.571, 10.234], [-4.085, 1.468, 10.231], [-4.108, -2.574, 10.22], [-6.826, -1.467, 10.223], [-6.822, -5.502, 10.239], [-1.37, -1.46, 10.221], [-4.884, -4.654, 10.716], [-4.865, 3.424, 10.706], [-4.879, -0.612, 10.69], [-7.609, -3.425, 10.696], [-2.145, 0.613, 10.731], [-7.604, 0.612, 10.68], [-8.372, -1.47, 11.183], [-8.362, -5.506, 11.224], [-2.928, -1.466, 11.164], [-5.653, -2.57, 11.182], [-5.647, -6.608, 11.229], [-5.641, 1.473, 11.164], [-8.011, -2.573, 12.711], [-2.553, 1.468, 12.765], [-2.576, -2.573, 12.675], [-5.301, -5.504, 12.754], [-5.263, 2.552, 12.714], [-5.31, -1.473, 12.696], [-3.322, -4.604, 13.104], [-8.791, -4.645, 13.182], [-3.34, -0.621, 13.111], [-6.072, -3.436, 13.126], [-6.04, -7.494, 13.205], [-6.066, 0.586, 13.061], [-6.881, -1.447, 13.6], [-6.855, -5.482, 13.746], [-1.445, -1.464, 13.497], [-9.565, -2.555, 13.594], [-4.149, 1.397, 13.644], [-4.162, -2.585, 13.538], [-9.762, -3.701, 15.521], [-12.504, -7.793, 15.439], [-8.636, -5.982, 15.644], [-15.63, -8.361, 15.417], [-11.332, -10.106, 15.584], [-12.935, -4.318, 15.457], [-11.652, -2.281, 15.619], [-14.366, -6.257, 15.498], [-11.049, -5.793, 15.157], [-7.23, -4.083, 15.46], [-13.76, -9.882, 15.335], [-9.988, -7.997, 15.436], [-11.266, -3.994, 17.602], [-13.971, -8.022, 17.585], [-10.331, -6.573, 17.6], [-12.153, -1.211, 17.703], [-13.039, -10.628, 17.61], [-14.862, -5.26, 17.662], [-9.901, -1.957, 17.487], [-12.622, -6.025, 17.416], [-8.955, -4.554, 17.72], [-16.216, -7.298, 17.692], [-11.655, -8.6, 17.65], [-13.505, -3.26, 17.672], [-9.447, -3.263, 19.742], [-12.17, -7.298, 19.742], [-8.539, -5.953, 19.742], [-15.802, -8.643, 19.742], [-11.263, -9.988, 19.742], [-13.078, -4.608, 19.742], [-11.716, -2.59, 19.742], [-14.44, -6.625, 19.742], [-10.809, -5.28, 19.742], [-7.178, -3.935, 19.742], [-13.532, -9.315, 19.742], [-9.901, -7.97, 19.742], [-11.263, -3.935, 21.797], [-13.986, -7.97, 21.797], [-10.355, -6.625, 21.797], [-12.17, -1.246, 21.797], [-13.078, -10.66, 21.797], [-14.894, -5.28, 21.797], [-9.901, -1.918, 21.797], [-12.624, -5.953, 21.797], [-8.993, -4.608, 21.797], [-16.256, -7.298, 21.797], [-11.716, -8.643, 21.797], [-13.532, -3.263, 21.797]]}, "structure_relaxed_by_DFT": {"cell_angstrom": [[-5.447, 4.035, 0.0], [-5.447, -8.07, 0.0], [0.0, 0.0, 27.297]], "elements": ["B", "B", "B", "B", "B", "B", "Ru", "Ru", "Ru", "Ru", "Ru", "Ru", "B", "B", "B", "B", "B", "B", "B", "B", "B", "B", "B", "B", "Ru", "Ru", "Ru", "Ru", "Ru", "Ru", "B", "B", "B", "B", "B", "B", "B", "B", "B", "B", "B", "B", "Ru", "Ru", "Ru", "Ru", "Ru", "Ru", "B", "B", "B", "B", "B", "B", "B", "B", "B", "B", "B", "B", "Ru", "Ru", "Ru", "Ru", "Ru", "Ru", "B", "B", "B", "B", "B", "B", "Zn", "Zn", "Zn", "Zn", "Zn", "Zn", "Cu", "Cu", "Cu", "Cu", "Cu", "Cu", "Zn", "Zn", "Zn", "Zn", "Zn", "Zn", "Cu", "Cu", "Cu", "Cu", "Cu", "Cu", "Zn", "Zn", "Zn", "Zn", "Zn", "Zn", "Cu", "Cu", "Cu", "Cu", "Cu", "Cu", "Zn", "Zn", "Zn", "Zn", "Zn", "Zn", "Cu", "Cu", "Cu", "Cu", "Cu", "Cu"], "positions_angstrom": [[-7.119, -2.593, 5.5], [-7.119, -6.628, 5.5], [-7.119, 1.442, 5.5], [-4.396, -5.475, 5.5], [-4.396, 2.594, 5.5], [-4.396, -1.441, 5.5], [-7.941, -0.614, 5.904], [-7.941, -4.648, 5.904], [-2.494, -0.614, 5.904], [-5.218, -7.455, 5.906], [-5.218, 0.614, 5.906], [-5.218, -3.42, 5.906], [-5.989, -1.441, 6.182], [-5.989, -5.476, 6.182], [-5.989, 2.594, 6.182], [-8.714, -2.593, 6.18], [-3.267, 1.442, 6.18], [-3.267, -2.593, 6.18], [-5.612, -2.57, 7.791], [-5.612, -6.604, 7.791], [-5.612, 1.465, 7.791], [-8.335, -1.465, 7.791], [-8.335, -5.5, 7.791], [-2.888, -1.465, 7.791], [-6.379, -0.609, 8.297], [-6.379, -4.644, 8.297], [-0.932, -0.609, 8.297], [-9.101, -3.425, 8.296], [-3.655, 0.609, 8.296], [-3.655, -3.425, 8.296], [-4.43, -5.498, 8.753], [-4.43, 2.572, 8.753], [-4.43, -1.463, 8.753], [-7.154, -2.572, 8.753], [-7.154, -6.607, 8.753], [-7.154, 1.463, 8.753], [-9.551, -2.562, 10.231], [-4.085, 1.475, 10.23], [-4.102, -2.566, 10.22], [-6.824, -1.471, 10.224], [-6.824, -5.509, 10.236], [-1.37, -1.466, 10.224], [-4.886, -4.646, 10.712], [-4.863, 3.431, 10.716], [-4.876, -0.608, 10.696], [-7.606, -3.426, 10.708], [-2.149, 0.611, 10.731], [-7.6, 0.612, 10.689], [-8.369, -1.464, 11.181], [-8.359, -5.506, 11.223], [-2.918, -1.471, 11.175], [-5.644, -2.562, 11.185], [-5.643, -6.6, 11.221], [-5.636, 1.476, 11.169], [-8.0, -2.568, 12.704], [-2.543, 1.473, 12.766], [-2.554, -2.574, 12.696], [-5.289, -5.492, 12.739], [-5.26, 2.564, 12.724], [-5.291, -1.466, 12.712], [-3.311, -4.614, 13.08], [-8.77, -4.633, 13.142], [-3.322, -0.62, 13.079], [-6.049, -3.427, 13.097], [-6.022, -7.473, 13.148], [-6.027, 0.589, 13.043], [-6.866, -1.44, 13.622], [-6.826, -5.483, 13.746], [-1.411, -1.474, 13.567], [-9.549, -2.544, 13.625], [-4.133, 1.411, 13.657], [-4.132, -2.576, 13.591], [-9.784, -3.741, 15.483], [-12.519, -7.837, 15.389], [-8.647, -5.992, 15.61], [-15.646, -8.358, 15.382], [-11.343, -10.103, 15.584], [-12.926, -4.329, 15.425], [-11.656, -2.293, 15.612], [-14.365, -6.273, 15.553], [-11.093, -5.857, 15.267], [-7.236, -4.088, 15.423], [-13.804, -9.896, 15.374], [-9.968, -8.016, 15.414], [-11.266, -4.039, 17.574], [-13.978, -8.071, 17.547], [-10.324, -6.588, 17.623], [-12.138, -1.185, 17.686], [-13.03, -10.643, 17.603], [-14.852, -5.222, 17.682], [-9.915, -1.999, 17.479], [-12.637, -6.064, 17.42], [-8.95, -4.568, 17.702], [-16.186, -7.274, 17.684], [-11.66, -8.598, 17.623], [-13.472, -3.232, 17.626], [-9.436, -3.263, 19.727], [-12.16, -7.298, 19.727], [-8.528, -5.953, 19.727], [-15.791, -8.643, 19.727], [-11.252, -9.988, 19.727], [-13.067, -4.608, 19.727], [-11.706, -2.59, 19.727], [-14.429, -6.625, 19.727], [-10.798, -5.28, 19.727], [-7.167, -3.935, 19.727], [-13.521, -9.315, 19.727], [-9.89, -7.97, 19.727], [-11.252, -3.935, 21.782], [-13.975, -7.97, 21.782], [-10.344, -6.625, 21.782], [-12.16, -1.246, 21.782], [-13.067, -10.66, 21.782], [-14.883, -5.28, 21.782], [-9.89, -1.918, 21.782], [-12.614, -5.953, 21.782], [-8.982, -4.608, 21.782], [-16.245, -7.298, 21.782], [-11.706, -8.643, 21.782], [-13.521, -3.263, 21.782]]}, "notes_on_the_results": {"warnings": ["The ceramic's top, from which the height is taken, is at its highest B, and 0.26 Å above the bare face's. Of the atoms in its outer 1 Å, 5 of 12 B have risen by 0.10 to 0.26 Å and 2 of 12 B have sunk by 0.11 Å. The rest have kept their heights within 0.1 Å."]}, "run_times": ["search of a film's placings with PET-MAD (120 atoms): 138 s on 16 vCPUs (AMD EPYC).", "r²SCAN+rVV10 relaxation of a slab, 5 runs (48 to 120 atoms): 41 to 323 s each on 16 vCPUs (AMD EPYC, Intel Xeon)."]}